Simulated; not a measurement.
{"formula": "In(NH3)F3", "space_group": "Aem2", "property": "spin–orbit splittings at the band edges", "method": {"name": "r²SCAN with spin–orbit coupling", "program": "dft", "known_error": "In our tests on 11 semiconductors with no atom heavier than tellurium, r²SCAN's split-off energies were typically 5% under the measured ones (in Carrier and Wei, arXiv:cond-mat/0403409), while its gaps are usually too narrow, and its spin splittings have had only one test against measurement (Sakano et al., arXiv:1205.3005)."}, "notes": ["The bands, and so the gap, were made self-consistent with spin–orbit coupling, with no atom moved.", "The remaining notes are on the crystal's structure and ground state.", "The gap in r²SCAN+rVV10 is typically 20 to 30% too narrow, by our tests."], "values": {"r²SCAN_gap_without_the_coupling_eV": 5.12, "r²SCAN_gap_with_the_coupling_eV": 5.12, "valence_top_at": "Γ", "conduction_bottom_at": "Γ", "valence_spin_splitting_meV": 0, "valence_spin_splitting_coefficient_α_eV_Å": "under 0.05", "conduction_spin_splitting_meV": 0, "conduction_spin_splitting_coefficient_α_eV_Å": "under 0.05"}, "structure": {"cell": {"a": 5.917, "b": 5.908, "c": 9.71}, "sites": [["In", "4c", 0.2504, 0.25, 0], ["N", "4c", 0.2161, 0.25, 0.222], ["H", "4c", 0.0478, 0.25, 0.2477], ["H", "8d", 0.2878, 0.109, 0.2641], ["F", "4a", 0, 0, 0.4836], ["F", "4b", 0.5, 0, -0.0026], ["F", "4c", 0.2626, 0.25, 0.7899]], "relaxed_in": "r²SCAN+rVV10", "starting_structure": "a guess, made by putting other elements into another crystal's structure, and relaxing or resizing it with learned potentials"}, "ground_state": {"method": "r²SCAN+rVV10", "program": "dft", "energy_above_hull_meV_per_atom": 0, "magnetic_order": "none"}, "notes_on_the_results": {"notes": ["Without the coupling, neither edge is a threefold level that lies clear of the other bands, so no split-off energy is given.", "Spins at the valence edge: the band's two branches lie within 1 meV of each other. Near Γ they have no splitting that is linear in k, or one with a coefficient under 0.05 eV Å. The fit gives about 0.011, which is too small to be resolved here.", "Spins at the conduction edge: the band's two branches lie within 1 meV of each other. Near Γ they have no splitting that is linear in k, or one with a coefficient under 0.05 eV Å."]}, "run_times": {"this_property": ["r²SCAN single point, 2 runs (16 atoms): 6 s (60 k-points) and 16 s (240 k-points) on 4 vCPUs.", "r²SCAN single point with band energies (16 atoms, 60 k-points, bands at 76 k-points): 7 s on 16 vCPUs (AMD EPYC).", "r²SCAN single point with band energies (16 atoms, 60 k-points, bands at 4 k-points): 6 s on 4 vCPUs (AMD EPYC).", "r²SCAN+SOC single point with band energies (16 atoms, 60 k-points, with a search for the band edges over many further k-points): 21 s on 16 vCPUs (AMD EPYC).", "Together these used 9.3 vCPU-minutes."]}}